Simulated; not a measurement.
{"formula": "Ba3AlO", "space_group": "Pm-3m", "property": "surface energy and work function", "of": {"face": "(1 0 0)", "termination": "half a plane of Ba2O, with BaAl at 2.72 Å beneath it as cut"}, "method": {"name": "r²SCAN+rVV10 on a slab", "program": "dft", "known_error": "In our r²SCAN tests on four faces of Fe and Ni, work functions were 0.25 to 1.0 eV too low, and Fe's mean surface energy matched measurement; other magnets' are untested."}, "notes": ["The slab was started in the crystal's magnetic order, and no other was tried at the face.", "The surface stress is rough: in our test on one face of a metal, it went from 0.8 to 1.9 N/m with the mesh and the thickness.", "The moments are sizes, for each element's outermost atoms, however deep those lie. Each is within a sphere whose radius is about 0.4 of its atom's shortest bond, so a change in that bond at the face changes the value by that alone.", "The cut leaves half of one plane on each side, and a face that ends in a whole plane can have very different values.", "The cut breaks 13.5 Ba–Al (3.85 Å) and 6.8 Ba–O (2.72 Å) bonds per nm², for the two new faces together.", "The slab is bare and stoichiometric. A learned potential (PET-OMat) chose its cut and starting positions, from which r²SCAN+rVV10 relaxed it, with its middle held. A reconstruction may have been missed, and no other thickness was tried."], "caution": "The crystal's structure or ground state is in some doubt; see the notes after the results.", "structure": {"cell": {"a": 5.442}, "sites": [["Ba", "3c", 0, 0.5, 0.5], ["Al", "1a", 0, 0, 0], ["O", "1b", 0.5, 0.5, 0.5]], "relaxed_in": "r²SCAN+rVV10", "starting_structure": "a calculated one from the Alexandria database", "slab": {"atoms": 20, "thickness_A": 10.9, "surface_cell": {"a": 5.44, "b": 10.88, "gamma": 90.0}}}, "values": {"surface_energy_J_per_m2": 0.66, "work_function_eV": 2.07, "tensile_surface_stress_averaged_over_directions_N_per_m": 0.9, "outer_atoms_move_out_from_slab_middle_A": {"Ba": {"least": -0.12, "greatest": 0.0}, "O": -0.19}, "moment_within_spheres_of_topmost_atoms_μB": {"Al": 0.35}, "their_moment_within_spheres_in_the_crystal_μB": {"Al": 0.31}}, "ground_state": {"method": "r²SCAN+rVV10", "program": "dft", "energy_above_hull_meV_per_atom": 17, "magnetic_order": "ferromagnetic"}, "notes_on_the_results": {"notes": ["Another cut of this face gives 0.56 J/m², as the mean of its two sides.", "The remaining notes are on the crystal's structure and ground state.", "DFT often gives a metal weak moments that the real one lacks, so this one's may not be real."]}, "run_times": {"this_property": ["The learned potential PET-OMat, first guess at the structure, which DFT may not use (5 atoms): 11 s on 4 vCPUs (AMD EPYC).", "The learned potential PET-OMat, screening and relaxations of candidate slabs, 3 runs (at most 96 atoms): from 29 s (1 face) to 1.9 min (7 faces) on 16 vCPUs, summing to 3.2 min.", "r²SCAN+rVV10 relaxation in a fixed cell, 5 runs (spin-polarised, cell with vacuum): from 32 s (10 atoms, 49 k-points, 5 steps) to 5.0 min (40 atoms, 15 k-points, 5 steps) on 16 vCPUs, summing to 9.5 min.", "r²SCAN+rVV10 single point, 7 runs (spin-polarised): from 19 s (10 atoms, 100 k-points, cell with vacuum) to 3.5 min (40 atoms, 40 k-points, cell with vacuum) on 16 vCPUs, summing to 12 min.", "r²SCAN+rVV10 single point, 3 runs (5 atoms, spin-polarised): from 40 s (1,200 k-points) to 1.8 min (1,344 k-points) on 4 vCPUs (Intel Xeon), summing to 4.0 min.", "Together these used 6.7 vCPU-hours.", "These runs were for 5 cuts of its faces together."]}}